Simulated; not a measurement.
{"formula": "CsFeS2", "space_group": "Immm", "property": "effective masses", "method": {"name": "r²SCAN+rVV10 without spin–orbit coupling or phonons, as the bare bands' conductivity masses, averaged over each edge's carriers at 300 K", "program": "The DFT code and BoltzTraP2 26.3.1", "known_error": "We have no test on magnets or on bands as narrow as its electrons', whose masses depend strongly on the functional, and whose real carriers often hop as small polarons."}, "notes": ["A carrier's mass is the harmonic mean over directions.", "The distance to the next band is the least at one k-point, among the states within 0.1 eV of the edge.", "The moments are held in their order, which a real crystal may have lost at 300 K. Another order, even of nearly the same energy, can halve or double a heavy mass.", "Coordinates of k are in the reciprocal axes of the conventional cell.", "The remaining notes are on the crystal's structure and ground state.", "Without a U, the gap in r²SCAN+rVV10 of a compound with moments on an open d shell can be several times too narrow.", "r²SCAN+rVV10 can choose the wrong magnetic order, or give one to a crystal that really has none."], "caution": "Some of these results are doubtful; see the notes after them.", "values": {"electron_mass_mₑ": 6.0, "electron_masses_by_direction_mₑ": {"along a": 2.6, "along b": 14, "along c": 24}, "electron_density_of_states_mass_mₑ": 6.7, "effective_density_of_conduction_states_at_300_K_per_cm3": 4.3e+20, "conduction_bottom_at": "Γ", "distance_to_the_next_conduction_band_of_its_spin_eV": 0.01, "hole_mass_mₑ": 1.5, "hole_masses_by_direction_mₑ": {"along a": 0.97, "along b": 1.1, "along c": 16}, "hole_density_of_states_mass_mₑ": 3.4, "effective_density_of_valence_states_at_300_K_per_cm3": 1.6e+20, "valence_top_at": "zone-boundary point k = (0.5, 0, 0.5)", "distance_to_the_next_valence_band_of_its_spin_eV": 0.06}, "structure": {"cell": {"a": 5.436, "b": 7.103, "c": 11.737}, "sites": [["Cs", "4i", 0, 0, 0.3305], ["Fe", "4e", 0.2486, 0, 0], ["S", "4g", 0, 0.2485, 0], ["S", "4j", 0.5, 0, 0.1504]], "relaxed_in": "r²SCAN+rVV10", "starting_structure": "a measured one from the Crystallography Open Database"}, "ground_state": {"method": "r²SCAN+rVV10", "program": "dft", "energy_above_hull_meV_per_atom": 0, "magnetic_order": "antiferromagnetic"}, "notes_on_the_results": {"notes": ["HSE06 puts the conduction bottom at zone-boundary point k = (0, 0, 1), so the electrons' masses may differ from these.", "The gap of these bands, 1.35 eV, is well under HSE06's, 2.51, but HSE06 can overstate the gaps of such compounds, so either may be the nearer."]}, "run_times": {"this_property": ["r²SCAN+rVV10 single point with band energies, 5 runs (8 atoms, 192 k-points, spin-polarised): from 13 s (bands at 48 k-points) to 33 s (bands at 320 k-points) on 16 vCPUs (AMD EPYC), summing to 2.0 min.", "BoltzTraP2, band interpolation and Boltzmann transport (8 atoms, 12 bands, 548 irreducible k-points): 8 s on 4 vCPUs (Intel Xeon).", "Together these used 33 vCPU-minutes."]}}